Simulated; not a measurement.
{"formula": "Sc4RuIr", "space_group": "P4/mmm", "property": "optical response and colour of a metal", "method": {"name": "r²SCAN", "program": "dft", "known_error": "In our tests on 21 metals, its reflectance near 633 nm missed the measured one by 4 percentage points in the median, but by 19 to 28 in copper, TiN and AuAl₂, and in an earlier test by 38 in VN."}, "notes": ["The spectrum is that of independent particles, without local fields or spin–orbit coupling. The free electrons' damping isn't calculated, but taken as 0.1 eV. The transitions between bands are smeared by 0.1 eV, and their lifetimes, which would smooth peaks and dips, are left out.", "A reflectance is a flat surface's at normal incidence, and the colour is that of its mirror reflection in daylight. They and ε are means over polarisations. The film is free-standing and has that mean ε, and the sunlight is AM1.5G. The sphere is far smaller than the wavelength, and a value for a range is a mean over photon energy. The dip is the lowest clear local minimum from 390 to 750 nm, and its place is only rough.", "These are the figures of the magnetic order that is given, and can change much with that order. The plasma energy and colour can be far off if the moments are false.", "The lowest plasmon is taken as the first energy at which ε₁ rises through zero with an ε₂ under 2, or under 5 if that zero is sharp. The strongest peak of energy loss can lie far higher. Over 8 eV ε₁ often grazes zero, so the plasmon can be many eV wide, and another zero could have counted. Its energy hasn't been tested against measurement."], "caution": "The crystal's structure or ground state is in some doubt; see the notes after the results.", "structure": {"cell": {"a": 3.191, "c": 11.944}, "sites": [["Sc", "2g", 0, 0, 0.366], ["Sc", "2h", 0.5, 0.5, 0.1283], ["Ru", "1a", 0, 0, 0], ["Ir", "1d", 0.5, 0.5, 0.5]], "relaxed_in": "r²SCAN", "starting_structure": "a calculated one from the Alexandria database"}, "values": {"unscreened_plasma_energy_of_free_electrons_eV": 3.44, "least_unscreened_plasma_energy_over_polarisations_eV": 2.24, "polarisation_of_plasmon_and_onset": "along c", "lowest_plasmon_eV": 12.96, "interband_onset_eV": null, "reflectance_percent": {"450 nm": 38, "550 nm": 43, "633 nm": 52, "650 nm": 53}, "permittivity_at_633_nm": {"ε1": -1.6, "ε2": 15}, "dip_in_reflectance": {"wavelength_nm": 460, "reflectance_percent": 37}, "interband_ε2": {"0.5 eV": 57, "0.75 eV": 34, "1 eV": 27, "1.25 eV": 22, "1.5 eV": 24, "2 eV": 14, "3 eV": 12, "5 eV": 12}, "plasmonic_quality_−ε1/ε2_at_633_nm": 0.1, "colour_CIELAB": {"L*": 73, "a*": 5, "b*": 8, "C*": 9}, "sunlight_absorbed_by_an_opaque_piece_percent": 46, "daylight_through_a_10_nm_film_percent": 35, "width_of_hyperbolic_range_eV": 0.0, "absorption_of_a_small_sphere_in_water_um2_per_um3": {"400 to 700 nm": 18, "700 to 1350 nm": 5.7}, "mean_interband_ε2_from_800_to_2500_nm": 30}, "ground_state": {"method": "r²SCAN", "program": "dft", "energy_above_hull_meV_per_atom": 80, "magnetic_order": "ferromagnetic", "kind_of_order_is_decided_in_this_method": false}, "notes_on_the_results": {"notes": ["The free electrons' plasma energy is 3.44 eV (2.2 across c and 5.1 along c). The plasmon is given for light polarised along c, where the crystal conducts best. That polarisation's ε₁ first rises through zero at 2.29 eV, but with an ε₂ of 6.3 that is too damped to count as a plasmon. The lowest zero that is sharp, or has little loss, is the plasmon at 12.96 eV.", "Up to 8 eV, the mean ε₂ of the transitions between bands has local peaks of 71 at 0.4 eV and 14 at 4.4 eV. For light polarised along c, the ε₂ of the transitions between bands is already over 1 at 0.3 eV, the lowest energy that is looked at, so no onset is given. A clear window, in which it stays under 1 just above the plasmon, is looked for only where the plasmon lies under 5 eV.", "The absorption of a small sphere of it in water has no strong, clear peak between 0.5 and 5 eV, but rises to 44 μm² per μm³ by 5 eV. The sphere's plasmon needs ε₁ near −3.5 and a small ε₂.", "From 0.3 eV, the lowest energy that is looked at, to 1.78 eV, ε₁ is negative for one polarisation and positive for another, and that is the widest of several such stretches. But to count as hyperbolic it has to be larger in size than ε₂ in both, and no such range is 0.05 eV wide. Within that stretch it comes nearest at 1.00 eV, where ε is 13 + 27i across c and −30 + 29i along c.", "The remaining notes are on the crystal's structure and ground state.", "DFT often gives a metal weak moments that the real one lacks, so this one's may not be real."]}, "run_times": {"this_property": ["r²SCAN single point with independent-particle optics (6 atoms, 726 k-points, 363-point k-mesh for the optics, 106 bands, k·p interpolation between the k-points, spin-polarised): 95 s on 4 vCPUs (AMD EPYC)."]}}